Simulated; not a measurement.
{"formula": "Al2SiSe", "space_group": "I-42d", "property": "phonon spectrum", "method": {"name": "harmonic phonons by finite displacements in r²SCAN", "program": "The DFT code for the forces and phonopy 4.13 for the interpolation, with our own scripts for the force constants and sums", "known_error": "In our tests of r²SCAN on insulators without moments, the highest optical frequency at Γ, without any longitudinal shift, was typically 1.3% from the measured one (91 crystals) and the entropy at 298 K 1.2% (62), with nine in ten within about 6 and 4%, but one soft polar mode was 30% too low."}, "notes": ["The force constants are from frozen waves at 4 distinct wavevectors, on a superlattice that is at least 11 Å across.", "The LO–TO splitting is from Born charges and ε∞ found by perturbation theory with r²SCAN.", "The optical frequencies at Γ are without the shift of the longitudinal modes.", "The sums over the modes are given whether or not the crystal survives to each temperature, and leave out anharmonicity and thermal expansion.", "An instability between the calculated wavevectors could be missed, as could a weak one to a uniform strain.", "The Debye temperature is that of a Debye spectrum with the same mean frequency, and can lie far from the usual one, which rests on the sound waves.", "The dispersion's lines are in the reciprocal axes of the conventional cell, and run from Γ up to the wave that doubles the primitive cell. A point with * is interpolated, which is least sure for the lowest branches, and can make a real mode imaginary. At ζ = 0 the longitudinal modes have their shift for that direction.", "Wavevectors q are in the reciprocal axes of the conventional cell.", "The remaining notes are on the crystal's structure and ground state.", "The gap in r²SCAN is typically 20 to 30% too narrow, by our tests."], "values": {"has_imaginary_modes": false, "highest_frequency_cm-1": 496, "optical_frequencies_at_gamma_cm-1": [103, 103, 139, 146, 146, 157, 202, 202, 213, 241, 241, 244, 306, 315, 391, 392, 392, 404, 460, 460, 476], "highest_longitudinal_frequency_at_gamma_cm-1": 496, "frequencies_at_zone_boundary_cm-1": {"q = (1/2, 1/2, 0)": [77, 77, 81, 81, 94, 94, 140, 140, 192, 192, 222, 222, 245, 245, 288, 288, 335, 335, 403, 403, 440, 440, 468, 468], "q = (0, 0, 1)": [85, 85, 86, 86, 105, 105, 121, 121, 163, 163, 220, 220, 235, 235, 283, 283, 366, 366, 394, 394, 448, 448, 473, 473], "q = (1/2, 0, 1/2)": [90, 90, 105, 113, 116, 118, 152, 157, 160, 188, 190, 207, 238, 243, 253, 276, 331, 343, 399, 405, 444, 453, 456, 466]}, "dispersion_cm-1": {"(ζ, 0, 0)": {"ζ = 0": [0, 0, 0, 103, 103, 139, 146, 146, 157, 202, 205, 213, 241, 244, 256, 306, 315, 391, 392, 403, 404, 460, 475, 476], "ζ = 1/4*": [48, 60, 78, 109, 113, 123, 137, 150, 160, 201, 203, 207, 237, 243, 254, 297, 322, 363, 398, 409, 412, 458, 471, 472], "ζ = 1/2*": [86, 93, 101, 107, 121, 128, 147, 150, 156, 191, 197, 202, 236, 242, 260, 277, 332, 340, 395, 421, 426, 455, 462, 465], "ζ = 3/4*": [89, 96, 101, 102, 107, 114, 126, 133, 163, 175, 209, 211, 234, 240, 277, 278, 347, 353, 394, 413, 443, 451, 464, 466], "ζ = 1": [85, 85, 86, 86, 105, 105, 121, 121, 163, 163, 220, 220, 235, 235, 283, 283, 366, 366, 394, 394, 448, 448, 473, 473]}, "(ζ, ζ, 0)": {"ζ = 0": [0, 0, 0, 103, 103, 139, 146, 146, 157, 202, 205, 213, 241, 244, 256, 306, 315, 391, 392, 403, 404, 460, 475, 476], "ζ = 1/8*": [30, 38, 63, 102, 113, 128, 136, 152, 158, 201, 206, 210, 243, 243, 253, 302, 319, 372, 401, 403, 407, 460, 472, 474], "ζ = 1/4*": [56, 77, 95, 104, 108, 125, 126, 149, 154, 197, 211, 212, 241, 246, 255, 298, 327, 350, 403, 404, 417, 461, 464, 471], "ζ = 3/8*": [76, 86, 88, 95, 97, 104, 123, 152, 171, 197, 219, 219, 242, 247, 270, 297, 333, 337, 403, 404, 427, 454, 464, 469], "ζ = 1/2": [77, 77, 81, 81, 94, 94, 140, 140, 192, 192, 222, 222, 245, 245, 288, 288, 335, 335, 403, 403, 440, 440, 468, 468]}, "(0, 0, ζ)": {"ζ = 0": [0, 0, 0, 103, 103, 139, 146, 146, 158, 202, 202, 213, 241, 241, 265, 306, 315, 391, 392, 392, 404, 460, 460, 496], "ζ = 1/4*": [23, 23, 44, 103, 103, 135, 142, 142, 150, 204, 204, 210, 241, 241, 264, 309, 325, 375, 392, 392, 421, 458, 458, 494], "ζ = 1/2*": [46, 46, 83, 102, 102, 126, 133, 133, 134, 201, 210, 210, 239, 239, 265, 310, 345, 363, 392, 392, 441, 454, 454, 490], "ζ = 3/4*": [68, 68, 96, 96, 103, 114, 125, 125, 137, 186, 216, 216, 237, 237, 271, 298, 360, 364, 393, 393, 450, 450, 459, 483], "ζ = 1": [85, 85, 86, 86, 105, 105, 121, 121, 163, 163, 220, 220, 235, 235, 283, 283, 366, 366, 394, 394, 448, 448, 473, 473]}}, "density_of_states": {"bin_width_cm-1": 25, "percent_of_modes": [0, 1, 2, 11, 11, 8, 4, 5, 8, 8, 4, 4, 1, 7, 1, 3, 6, 4, 11, 1]}, "mean_frequency_cm-1": 249, "mean_frequency_by_element_cm-1": {"Al": 270, "Si": 308, "Se": 146}, "debye_temperature_of_the_mean_frequency_K": 477, "widest_gap_cm-1": 12, "branch_groups": [{"branches": 12, "range_cm-1": [0, 222], "kinetic_energy_percent": {"Se": 43, "Al": 36, "Si": 21}}, {"branches": 12, "range_cm-1": [234, 496], "kinetic_energy_percent": {"Al": 64, "Si": 29}}], "zero_point_energy_meV_per_atom": 46.2, "vibrational_free_energy_meV_per_atom": {"50 K": 46, "100 K": 43, "200 K": 30, "298 K": 7, "600 K": -103, "1000 K": -306}, "vibrational_entropy_J_per_K_mol_atoms": {"50 K": 2.1, "100 K": 7.6, "200 K": 18.1, "298 K": 26.3, "600 K": 42.4, "1000 K": 54.8}, "isochoric_heat_capacity_J_per_K_mol_atoms": {"50 K": 4.8, "100 K": 11.4, "200 K": 18.8, "298 K": 21.7, "600 K": 24.0, "1000 K": 24.6}, "isochoric_specific_heat_at_298_K_J_per_g_K": 0.538, "mean_on_site_force_constant_N_per_m": {"Al": 140, "Si": 191, "Se": 119}, "rms_displacement_along_one_axis_at_298_K_Å": {"Al": 0.101, "Si": 0.095, "Se": 0.091}, "rms_displacement_along_one_axis_at_0_K_Å": {"Al": 0.056, "Si": 0.053, "Se": 0.042}, "rms_displacement_by_axis_at_298_K_Å": {"Al": {"c": 0.101, "perpendicular to c": 0.102}, "Si": {"c": 0.094, "perpendicular to c": 0.096}, "Se": {"c": 0.091, "perpendicular to c": 0.09}}}, "structure": {"cell": {"a": 5.702, "c": 11.528}, "sites": [["Al", "8d", 0.2298, 0.25, 0.125], ["Si", "4a", 0, 0, 0], ["Se", "4b", 0, 0, 0.5]], "relaxed_in": "r²SCAN", "starting_structure": "a calculated one from the Alexandria database"}, "ground_state": {"method": "r²SCAN", "program": "dft", "energy_above_hull_meV_per_atom": 71, "magnetic_order": "none"}, "notes_on_the_results": {"notes": ["The zone's boundary is listed only where a wave doubles the cell. The softest mode there has 55% of its kinetic energy on Se, 32% on Al and 13% on Si, and moves the atoms mostly perpendicular to c."]}, "run_times": {"this_property": ["r²SCAN single point, 9 runs (8 atoms, 128 k-points): 18 to 32 s each on 4 vCPUs (AMD EPYC), summing to 3.8 min.", "r²SCAN single point, 22 runs (16 atoms, 64 k-points): 9 to 17 s each on 16 vCPUs (AMD EPYC), summing to 4.5 min.", "r²SCAN DFPT permittivity and Born charges with their ground state (8 atoms, 75 k-points, further k-points of its own for the field's response): 43 s on 4 vCPUs (AMD EPYC).", "phonopy, phonon spectrum and thermal properties from given force constants (8 atoms): 3 s on 4 vCPUs (AMD EPYC).", "phonopy, phonon density of states from given force constants (8 atoms): 1 s on 4 vCPUs (Intel Xeon).", "phonopy, phonon dispersion from given force constants (8 atoms): 2 s on 4 vCPUs (AMD EPYC).", "Together these used 91 vCPU-minutes."]}}